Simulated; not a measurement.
{"formula": "NbVPd2", "space_group": "P4/mmm", "property": "magnetic ordering temperature, exchange couplings and magnons", "method": {"name": "r²SCAN linear response, with a classical Monte Carlo", "program": "The DFT code and UppASD 6.0.2"}, "notes": ["The spins are turned slightly, with all the electrons free to relax, and the energy is mapped on E = −Σ J e·e over pairs of unit vectors, so a positive J favours parallel spins.", "The model leaves out anisotropy, which can hold a collinear order against a small gain.", "The Curie–Weiss temperature is much rougher than an ordering temperature, and can have the wrong sign where couplings compete.", "A coupling's neighbours are the number of such pairs that an atom of its first site has, on average.", "The remaining notes are on the crystal's structure and ground state.", "r²SCAN can give a metal moments that are too large, or that the real one lacks, and can choose the wrong order."], "caution": "Some of these results are doubtful; see the notes after them.", "structure": {"cell": {"a": 3.884, "c": 4.022}, "sites": [["Nb", "1a", 0, 0, 0], ["V", "1c", 0.5, 0.5, 0], ["Pd", "2e", 0, 0.5, 0.5]], "relaxed_in": "r²SCAN", "starting_structure": "a calculated one from the Alexandria database"}, "values": {"neel_temperature_K": null, "mean_field_temperature_K": null, "curie_weiss_temperature_K": 103, "model_keeps_the_order": false, "magnon_bandwidth_meV": null, "mean_spins_with_what_they_induce_μB": {"V": 1.25}, "chief_couplings": [{"pair": "V–V", "distance_Å": 3.88, "neighbours": 4, "spins": "opposed", "J_meV": 5.1}, {"pair": "V–V", "distance_Å": 4.02, "neighbours": 2, "spins": "opposed", "J_meV": -2.6}, {"pair": "V–V", "distance_Å": 5.49, "neighbours": 4, "spins": "parallel", "J_meV": 2.8}, {"pair": "V–V", "distance_Å": 5.59, "neighbours": 8, "spins": "parallel", "J_meV": 4.6}, {"pair": "V–V", "distance_Å": 8.69, "neighbours": 8, "spins": "opposed", "J_meV": 3.1}, {"pair": "V–V", "distance_Å": 10.99, "neighbours": 4, "spins": "parallel", "J_meV": -9.3}]}, "ground_state": {"method": "r²SCAN", "program": "dft", "energy_above_hull_meV_per_atom": 96, "magnetic_order": "antiferromagnetic"}, "notes_on_the_results": {"notes": ["The state that began with all its spins parallel has moments of quite other sizes, and lies 9.5 meV per spin above this order in r²SCAN, which is far more than in the model. So its spins don't follow the model, and none of these values can be relied on.", "In this calculation it is a metal.", "All of one atom's couplings add up to: V −18.0 meV. In such a sum each counts as positive where it favours this order. The model fades them out between 12 and 24 Å, and each sum is of the faded ones, though the chief couplings are given whole. Couplings that aren't listed change these sums markedly. In the model, parallel spins lie 22 meV per spin below this order, with the structure held.", "Cooled in UppASD, the model ends in a spiral or canted state, 47 meV per spin below this order. In that state the V–V pairs at 3.88 Å that are opposed in this order have a mean cosine of +0.75, and the V–V pairs at 10.99 Å that are parallel in this order have a mean cosine of −0.50.", "In a classical Monte Carlo (UppASD) the cooled state orders at 222 K, against 297 K in mean field. Since that state isn't the collinear order that was calculated, neither of its temperatures is given as a value. Couplings from small turns may not hold so far from the calculated order, so they suggest only that turning some spins would lower it.", "The response is on a k-mesh of 729 points, with a smearing of 0.1 eV.", "A metal's distant couplings converge slowly. In our test on 142 metals of up to 16 atoms, by the force theorem, a k-mesh 1.5 times as fine, with the couplings faded out by 36 Å, changed the mean-field temperature by a median 1%. It changed those stiffnesses and magnon speeds that we would give as values by a median 3%, and one in ten by over 14%, and it reversed the order's stability against small turns in 9 of the metals."]}, "run_times": {"this_property": ["r²SCAN single point (8 atoms, 5×5×5 k-mesh, spin-polarised, light settings): 11 s on 4 vCPUs (Intel Xeon).", "r²SCAN single point with exchange couplings (8 atoms, 9×9×9 k-mesh, spin-polarised): 9.9 min on 8 vCPUs (Intel Xeon).", "UppASD, classical Heisenberg Monte Carlo temperature scan with the model's ground state (2 spins and 954 couplings per cell, supercells of some thousands of spins): 12 min on 2 vCPUs (Intel Xeon).", "Together these used 1.7 vCPU-hours."]}}